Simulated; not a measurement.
{"material": "amorphous SiO₂/largely crystalline HfO₂ with an oxide layer of 50% Na and 50% Zr", "family": "dipole layers between amorphous silica and largely crystalline hafnia", "design": {"dopant": "Zr", "codopant": "Na", "share": 50}, "added_cations_1e14_per_cm2": {"Na": 3.63, "Zr": 3.63}, "method": "Learned potentials made this structure. NEP89 quenched the two films, and PET-MAD relaxed them, and then, with every mass set to 25 u, melted the middle of the stack at 5000 K, held it at 3200 K for 4.5 ps, cooled it to 1400 K in 9 ps and then to 100 K, and relaxed it. r²SCAN at 500 eV (PAW, Γ point, dipole correction) then relaxed it for up to 12 steps, towards 0.12 eV/Å. Atoms tagged 0 stayed where the potentials put them, and those tagged 2 moved as one body. The undoped stacks' and crystalline oxides' values were calculated beforehand in the DFT code, with the same PAW files. A threshold shift is the vacuum step of a blank, which is the same stack with a layer of HfO₂, less this stack's.", "check_against_measurements": "This method missed its check: for six elements, differences between mean shifts were 0.32 V off, where 0.25 was allowed and predicting no change gives 0.44. That supports a large change's direction, and not its size. The other quantities are unchecked. No measured shift was compared for Na. No measured shift was compared for Zr.", "limits": "There is no silicon channel, gate metal or fixed charge, and the layer was put at the interface by hand. The potentials have no explicit long-range electrostatics. PET-MAD's energies favour large dipoles more than r²SCAN's do, so it probably exaggerates differences between layers. The slab's free faces can set its gap. The melt's height is fixed by an assumed volume for each oxide, which the added thickness mostly repeats.", "note": "This is one small glass. Its step scatters from glass to glass by 0.6 to 1.2 V, depending on the layer, so only the mean of many is a prediction. A state's shares are as the DFT code divides it among the atoms, and another division would give other shares.", "zero_of_the_shifts": "The blank only adds HfO₂ to HfO₂, which should shift nothing, yet its vacuum step lies 0.26 ± 0.05 V from that of the stack with no layer, for an unknown cause. So the zero of these shifts is unsure by about that much, and those from the blank were mostly more negative than the measured ones.", "threshold_shift_of_all_cells_V": {"mean": -0.966, "standard_error": 0.083, "cells": 127, "mean_from_the_stack_with_no_layer": -0.701}, "r2SCAN": {"vacuum_step_hafnia_less_silica_eV": -1.819, "slab_gap_eV": 3.646, "highest_filled_state_shares": {"Si": 0.04, "O": 0.96, "Hf": 0.0, "Na": 0.0, "Zr": 0.0}, "lowest_empty_state_shares": {"Si": 0.0, "O": 0.4, "Hf": 0.58, "Na": 0.01, "Zr": 0.01}, "threshold_shift_V": 0.311, "largest_force_left_eV_per_angstrom": 0.12, "dopants": {"Na": {"effective_coordination_number": 4.99, "oxygen_bond_angstrom": 2.408, "share_of_its_oxygens_on_Si": 0.77, "share_of_its_oxygens_on_Hf": 0.41}, "Zr": {"effective_coordination_number": 4.72, "oxygen_bond_angstrom": 2.041, "share_of_its_oxygens_on_Si": 0.63, "share_of_its_oxygens_on_Hf": 0.47}}, "Si_O_Si_bridges": 40, "oxygens_on_one_Si": 17, "O_O_bonds": 0}, "structure_from_the_learned_potentials": {"cell_angstrom": [10.5, 10.5, 29.0], "elements": "Si O O O O O O Si O Si O O Si O Si Si O O O O O O O Si O Si Si Si O Si O O Si O Si O O O Si Si O O O O O O Si Si O O O O O O Si Si O O O O O Si Si O O O O Si O Si O Si O Hf Hf O Hf Hf Hf O O Hf Hf O O Hf Hf O Hf O O O O O O O Hf O Hf Hf O O O Hf O O O O O O Hf O O Hf O O O Hf O O O Hf O O O Hf O Hf O O O O O O O Hf Hf O Hf Hf O O O O Na O O O Zr O Na Na Zr Na O O Zr Zr O O O O", "tags": "000101010101000101100110101010011100000101101001111000110010110010111110122221212221221211212122211112212211221111111222222112211121212112212111111111111111111111", "positions_angstrom": [[4.192, 7.309, 6.466], [10.113, 2.678, 7.142], [5.676, 0.878, 5.344], [4.349, 4.852, 12.432], [7.445, 2.252, 6.85], [3.858, 9.844, 12.457], [2.158, 2.069, 6.62], [4.836, 8.645, 12.062], [2.629, 6.923, 6.238], [3.818, 0.97, 12.652], [1.363, 6.406, 8.567], [2.573, 5.962, 10.898], [7.486, 5.762, 8.8], [6.693, 7.176, 8.687], [5.198, 10.013, 6.163], [8.776, 0.246, 9.963], [8.448, 8.192, 6.6], [7.653, 5.148, 10.286], [8.601, 5.292, 12.76], [10.499, 6.681, 6.199], [5.989, 3.708, 5.476], [3.722, 3.626, 10.124], [0.695, 7.652, 10.978], [3.377, 1.341, 7.416], [10.214, 10.421, 10.54], [1.363, 6.176, 6.939], [8.952, 7.618, 17.195], [5.959, 2.256, 6.226], [1.374, 8.793, 13.804], [1.162, 3.162, 7.302], [6.44, 9.789, 7.184], [9.24, 3.19, 11.261], [1.166, 6.342, 10.16], [8.888, 8.756, 12.606], [8.837, 1.728, 7.447], [5.156, 6.067, 6.107], [8.263, 9.516, 9.002], [6.666, 4.734, 7.846], [5.213, 7.354, 9.304], [0.313, 3.604, 11.304], [4.788, 8.552, 5.56], [2.675, 1.187, 13.818], [4.966, 5.911, 10.014], [4.737, 2.256, 7.326], [7.705, 0.314, 11.273], [1.644, 3.34, 8.858], [6.424, 5.077, 6.252], [7.682, 9.816, 12.584], [6.343, 8.901, 12.638], [10.437, 5.623, 14.567], [1.21, 2.327, 10.923], [8.926, 6.031, 8.117], [8.643, 1.626, 9.054], [3.774, 10.405, 6.832], [4.218, 5.954, 13.651], [8.073, 4.27, 11.588], [4.245, 7.67, 8.064], [7.83, 5.786, 5.752], [5.007, 8.482, 10.453], [1.404, 4.589, 6.616], [7.987, 5.388, 15.288], [9.095, 4.808, 14.282], [8.938, 6.659, 6.606], [8.978, 0.225, 6.834], [3.516, 1.547, 11.211], [2.813, 1.052, 8.914], [0.25, 5.057, 10.56], [2.555, 2.353, 9.973], [5.267, 1.473, 13.169], [3.894, 5.038, 10.866], [6.885, 3.398, 12.224], [8.029, 9.513, 7.392], [7.912, 8.365, 16.182], [9.437, 1.516, 23.229], [4.189, 9.35, 22.128], [0.69, 7.911, 23.653], [5.938, 1.515, 23.23], [1.11, 2.717, 17.474], [9.437, 6.766, 23.228], [2.26, 9.729, 17.834], [2.439, 8.233, 21.836], [7.687, 9.353, 22.132], [2.438, 6.762, 23.225], [0.765, 4.112, 20.054], [0.685, 5.47, 23.595], [0.688, 4.099, 22.127], [9.56, 4.971, 19.278], [7.683, 5.472, 23.602], [2.273, 0.431, 19.45], [2.052, 4.733, 17.662], [7.689, 2.665, 23.655], [4.16, 9.808, 19.851], [5.938, 2.985, 21.84], [3.856, 9.417, 15.611], [7.689, 7.914, 23.656], [4.187, 7.911, 23.654], [7.686, 4.102, 22.13], [5.429, 5.962, 14.72], [3.956, 8.495, 17.384], [5.995, 0.019, 19.437], [7.62, 9.466, 20.048], [2.438, 2.983, 21.835], [4.186, 2.662, 23.654], [2.129, 10.112, 15.042], [7.683, 0.223, 23.604], [9.426, 0.263, 21.644], [5.963, 4.315, 17.432], [2.336, 7.434, 16.615], [0.69, 2.661, 23.653], [2.433, 0.258, 21.643], [2.361, 5.426, 19.516], [0.443, 6.488, 19.363], [4.131, 4.404, 19.976], [1.461, 5.656, 15.876], [2.812, 5.784, 14.409], [2.732, 2.045, 18.5], [0.818, 3.822, 12.83], [0.688, 9.349, 22.127], [9.437, 8.237, 21.84], [5.933, 0.262, 21.644], [0.685, 0.22, 23.597], [4.188, 4.1, 22.127], [2.434, 5.508, 21.642], [8.079, 0.501, 17.986], [6.656, 1.743, 15.763], [5.938, 6.763, 23.229], [5.932, 5.512, 21.642], [5.881, 3.768, 19.272], [1.299, 3.575, 15.615], [2.917, 7.3, 19.055], [4.188, 0.22, 23.6], [0.082, 0.59, 13.284], [5.939, 8.236, 21.84], [5.824, 1.884, 19.197], [9.426, 5.512, 21.643], [7.18, 10.432, 16.376], [9.45, 10.399, 19.412], [9.438, 2.987, 21.84], [2.438, 1.513, 23.227], [1.106, 8.005, 18.253], [4.188, 5.469, 23.598], [9.907, 3.794, 17.796], [7.704, 4.28, 19.964], [5.408, 7.169, 17.621], [5.654, 2.276, 10.584], [9.607, 8.8, 18.159], [7.683, 0.172, 13.988], [1.001, 1.088, 15.978], [6.453, 5.914, 16.485], [8.193, 6.436, 18.05], [1.206, 6.31, 12.878], [7.444, 7.078, 13.625], [0.619, 2.28, 14.131], [6.522, 7.096, 19.766], [0.746, 9.428, 19.988], [9.052, 3.143, 14.306], [0.254, 9.354, 12.178], [7.009, 2.104, 13.889], [4.292, 7.35, 12.811], [5.661, 9.888, 17.524], [10.407, 7.031, 16.743], [0.329, 1.242, 18.908]]}, "structure_after_r2SCAN": {"cell_angstrom": [10.5, 10.5, 29.0], "elements": "Si O O O O O O Si O Si O O Si O Si Si O O O O O O O Si O Si Si Si O Si O O Si O Si O O O Si Si O O O O O O Si Si O O O O O O Si Si O O O O O Si Si O O O O Si O Si O Si O Hf Hf O Hf Hf Hf O O Hf Hf O O Hf Hf O Hf O O O O O O O Hf O Hf Hf O O O Hf O O O O O O Hf O O Hf O O O Hf O O O Hf O O O Hf O Hf O O O O O O O Hf Hf O Hf Hf O O O O Na O O O Zr O Na Na Zr Na O O Zr Zr O O O O", "tags": "000101010101000101100110101010011100000101101001111000110010110010111110122221212221221211212122211112212211221111111222222112211121212112212111111111111111111111", "positions_angstrom": [[4.192, 7.309, 6.466], [10.113, 2.678, 7.142], [5.676, 0.878, 5.344], [4.321, 4.822, 12.393], [7.445, 2.252, 6.85], [3.765, 9.817, 12.378], [2.158, 2.069, 6.62], [4.783, 8.644, 12.025], [2.629, 6.923, 6.238], [3.726, 0.926, 12.654], [1.363, 6.406, 8.567], [2.505, 5.874, 10.89], [7.486, 5.762, 8.8], [6.693, 7.176, 8.687], [5.198, 10.013, 6.163], [8.756, 0.248, 9.961], [8.448, 8.192, 6.6], [7.615, 5.145, 10.277], [8.477, 5.265, 12.746], [10.499, 6.681, 6.199], [5.989, 3.708, 5.476], [3.715, 3.59, 10.099], [0.651, 7.605, 10.965], [3.377, 1.341, 7.416], [10.185, 10.406, 10.546], [1.363, 6.176, 6.939], [8.804, 7.604, 17.02], [5.959, 2.256, 6.226], [1.275, 8.741, 13.807], [1.162, 3.162, 7.302], [6.44, 9.789, 7.184], [9.166, 3.167, 11.253], [1.118, 6.296, 10.141], [8.824, 8.729, 12.564], [8.837, 1.728, 7.447], [5.156, 6.067, 6.107], [8.263, 9.516, 9.002], [6.666, 4.734, 7.846], [5.213, 7.354, 9.304], [0.239, 3.581, 11.249], [4.788, 8.552, 5.56], [2.6, 1.124, 13.833], [4.921, 5.92, 10.007], [4.737, 2.256, 7.326], [7.661, 0.306, 11.257], [1.644, 3.34, 8.858], [6.424, 5.077, 6.252], [7.627, 9.797, 12.555], [6.268, 8.908, 12.655], [10.341, 5.577, 14.475], [1.111, 2.291, 10.856], [8.926, 6.031, 8.117], [8.643, 1.626, 9.054], [3.774, 10.405, 6.832], [4.156, 5.957, 13.564], [7.993, 4.243, 11.563], [4.245, 7.67, 8.064], [7.83, 5.786, 5.752], [5.026, 8.503, 10.426], [1.404, 4.589, 6.616], [7.904, 5.325, 15.282], [8.991, 4.762, 14.247], [8.938, 6.659, 6.606], [8.978, 0.225, 6.834], [3.396, 1.564, 11.25], [2.813, 1.052, 8.914], [0.163, 5.031, 10.501], [2.508, 2.342, 9.971], [5.203, 1.398, 13.117], [3.863, 5.008, 10.83], [6.787, 3.364, 12.15], [8.029, 9.513, 7.392], [7.733, 8.293, 16.004], [9.229, 1.508, 23.04], [3.981, 9.341, 21.939], [0.483, 7.902, 23.464], [5.73, 1.506, 23.041], [0.952, 2.729, 17.353], [9.229, 6.757, 23.039], [2.052, 9.737, 17.598], [2.231, 8.224, 21.647], [7.479, 9.344, 21.942], [2.231, 6.754, 23.036], [0.573, 4.1, 19.865], [0.477, 5.461, 23.406], [0.48, 4.09, 21.938], [9.359, 4.971, 19.081], [7.475, 5.464, 23.413], [2.074, 0.411, 19.26], [1.922, 4.722, 17.53], [7.481, 2.656, 23.466], [3.959, 9.781, 19.63], [5.731, 2.976, 21.651], [3.737, 9.384, 15.516], [7.482, 7.905, 23.467], [3.98, 7.902, 23.465], [7.479, 4.094, 21.941], [5.376, 6.023, 14.616], [3.817, 8.486, 17.297], [5.808, 0.006, 19.256], [7.437, 9.461, 19.864], [2.23, 2.974, 21.646], [3.978, 2.653, 23.465], [1.972, 10.066, 15.068], [7.475, 0.215, 23.415], [9.218, 0.255, 21.456], [5.73, 4.325, 17.278], [2.201, 7.416, 16.496], [0.483, 2.652, 23.464], [2.226, 0.25, 21.454], [2.178, 5.434, 19.362], [0.264, 6.477, 19.195], [3.925, 4.374, 19.808], [1.373, 5.636, 15.754], [2.759, 5.763, 14.329], [2.583, 2.022, 18.358], [0.77, 3.805, 12.764], [0.481, 9.34, 21.938], [9.229, 8.229, 21.651], [5.726, 0.254, 21.455], [0.477, 0.212, 23.408], [3.98, 4.092, 21.938], [2.227, 5.5, 21.454], [7.95, 0.493, 17.785], [6.498, 1.726, 15.659], [5.73, 6.754, 23.04], [5.724, 5.503, 21.453], [5.68, 3.748, 19.1], [1.237, 3.557, 15.497], [2.732, 7.314, 18.919], [3.981, 0.211, 23.41], [0.016, 0.525, 13.261], [5.731, 8.227, 21.652], [5.694, 1.866, 19.001], [9.218, 5.504, 21.454], [7.029, 10.403, 16.199], [9.266, 10.397, 19.218], [9.23, 2.978, 21.651], [2.23, 1.505, 23.038], [0.93, 7.99, 18.085], [3.98, 5.46, 23.409], [9.744, 3.837, 17.591], [7.505, 4.271, 19.776], [5.262, 7.154, 17.542], [5.578, 2.208, 10.544], [9.441, 8.809, 17.955], [7.64, 0.156, 13.96], [0.827, 1.117, 15.912], [6.327, 5.921, 16.388], [8.053, 6.447, 17.922], [1.141, 6.262, 12.821], [7.45, 7.113, 13.625], [0.549, 2.247, 14.045], [6.391, 7.073, 19.606], [0.553, 9.408, 19.799], [8.971, 3.102, 14.24], [0.21, 9.301, 12.146], [6.93, 2.087, 13.81], [4.194, 7.336, 12.709], [5.526, 9.852, 17.369], [10.26, 7.023, 16.578], [0.158, 1.248, 18.768]]}, "run_times": ["melt and quench of 2 cells with the learned potential PET-MAD, 64 runs (162 atoms): 2,088 to 6,656 s each on 4 vCPUs (AMD EPYC, Intel Xeon).", "r²SCAN relaxation, 127 runs (162 atoms): 109 to 982 s each on 16 vCPUs (AMD EPYC, Intel Xeon).", "HSE06 single point, 4 runs (162 atoms): 477 to 1,001 s each on 16 vCPUs (AMD EPYC, Intel Xeon)."]}